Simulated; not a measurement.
{"formula": "Bi3RhO7", "space_group": "C222_1", "property": "surface energy and work function", "of": {"face": "(1 1 1)", "terminations": ["O, with O at 0.08 Å and Rh at 0.53 Å beneath it as cut", "O, with Bi at 0.49 Å and BiO at 0.62 Å beneath it as cut"]}, "method": {"name": "r²SCAN on a slab", "program": "dft", "known_error": "In our r²SCAN tests, work functions were 0.2 eV too low on average and up to 0.7 (37 faces of 16 crystals), and five elements' mean surface energies within 21% of measurement; compounds' are untested."}, "notes": ["The surface stress is rough: in our test on one face of a metal, it went from 0.8 to 1.9 N/m with the mesh and the thickness.", "The cut parts a slightly buckled plane of atoms, and a face that ends in the whole plane can have very different values.", "The slab's two sides differ, so its energy and stress are their means, and any pair of numbers is in the order of the terminations.", "The slab is bare and stoichiometric. A learned potential (PET-OMat) chose its cut and starting positions, from which r²SCAN relaxed it, with its middle held. A reconstruction may have been missed, and no other thickness was tried.", "The values leave out spin–orbit coupling."], "caution": "Some of these results are doubtful; see the notes after them.", "structure": {"cell": {"a": 7.725, "b": 10.521, "c": 7.452}, "sites": [["Bi", "4a", 0.0268, 0, 0], ["Bi", "8c", 0.233, 0.2676, 0.7556], ["Rh", "4a", 0.4998, 0, 0], ["O", "4b", 0, 0.14, 0.25], ["O", "4b", 0, 0.5638, 0.25], ["O", "4b", 0, 0.8578, 0.25], ["O", "8c", 0.1876, 0.3721, 0.0326], ["O", "8c", 0.1991, 0.3775, 0.4696]], "relaxed_in": "r²SCAN", "starting_structure": "a calculated one from the Alexandria database", "slab": {"atoms": 66, "thickness_A": 14.3, "surface_cell": {"a": 6.53, "b": 9.91, "gamma": 78.6}}}, "values": {"mean_surface_energy_J_per_m2": 0.71, "work_function_eV": [5.6, 4.71], "mean_tensile_surface_stress_averaged_over_directions_N_per_m": 0.3, "outer_atoms_move_out_from_slab_middle_A": [{"O": -0.25}, {"O": -0.2}]}, "ground_state": {"method": "r²SCAN", "program": "dft", "energy_above_hull_meV_per_atom": 44, "magnetic_order": "none"}, "notes_on_the_results": {"notes": ["Relaxing forms new Bi–O bonds of 2.08 Å in place of severed ones.", "It moves O atoms by up to 1.7 Å, so the values are of a face that has rearranged, and may no longer end as it was cut.", "The cut breaks 12.6 Bi–O (2.27 to 2.44 Å) and 3.2 Rh–O (1.98 to 1.99 Å) bonds per nm², besides 4.7 Bi–O (2.96 Å) contacts, for the two new faces together.", "Another cut of this face, which the learned potential puts about as low or lower, wasn't calculated to the end or failed a check."]}, "run_times": {"this_property": ["The learned potential PET-OMat, first guess at the structure, which DFT may not use (22 atoms): 9 s on 4 vCPUs (AMD EPYC).", "The learned potential PET-OMat, screening and relaxations of candidate slabs, 4 runs: from 2.7 min (at most 200 atoms, 1 face) to 7.8 min (at most 112 atoms, 13 faces) on 16 vCPUs, summing to 18 min.", "r²SCAN relaxation in a fixed cell, 6 runs (cell with vacuum): from 33 s (44 atoms, 30 k-points, 7 steps) to 6.3 min (66 atoms, 24 k-points, 7 steps) on 16 vCPUs, summing to 20 min.", "r²SCAN single point, 9 runs: from 57 s (44 atoms, 72 k-points, cell with vacuum) to 7.3 min (66 atoms, 54 k-points, cell with vacuum) on 16 vCPUs, summing to 25 min.", "Together these used 17 vCPU-hours.", "These runs were for 6 cuts of its faces together."]}}